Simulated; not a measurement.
{"formula": "MgMnO3", "space_group": "R-3", "property": "band gap and magnetic moments under pressure", "method": {"name": "r²SCAN+U (U = 1.7 eV on Mn), from cells of slightly less and more volume with the shape and atoms relaxed, at 0 K", "program": "dft", "known_error": "In our tests of r²SCAN on nine mostly stiff crystals without moments, the gap's dE/d ln V was on average 1.0 eV from the measured one and its dE/dP 7 meV per GPa, though a soft crystal's error per GPa can be many times that, and those tests say nothing of a magnet's slopes."}, "notes": ["The remaining notes are on the crystal's structure and ground state.", "In our tests on oxides, the gap in r²SCAN with a U missed measured ones by 0.5 eV on average, and was about as often too wide as too narrow.", "r²SCAN+U can choose the wrong magnetic order, or give one to a crystal that really has none."], "caution": "The crystal's structure or ground state is in some doubt; see the notes after the results.", "structure": {"cell": {"a": 4.943, "c": 13.712}, "sites": [["Mg", "6c", 0, 0, 0.1407], ["Mn", "6c", 0, 0, 0.342], ["O", "18f", 0.0182, 0.3753, 0.9222]], "relaxed_in": "r²SCAN+U (U = 1.7 eV on Mn)", "starting_structure": "a calculated one from the Materials Project"}, "values": {"gap_slope_with_pressure_meV_per_GPa": 20.7, "gap_slope_with_log_volume_eV": -3.74, "least_direct_gap_slope_with_log_volume_eV": -3.93, "log_moment_slope_with_log_volume": 0.41, "hydrostatic_bulk_modulus_GPa": 181}, "ground_state": {"method": "r²SCAN+U", "program": "dft", "energy_above_hull_meV_per_atom": 0, "band_gap_eV": 2.6, "magnetic_order": "ferromagnetic"}, "notes_on_the_results": {"notes": ["With 2% less and more volume (steps of 0.02 in ln V), and the shape and atoms relaxed, in the same magnetic order, the pressure changes by +3.78 and −3.45 GPa, which is a bulk modulus of 181 GPa. Each 1% of volume changes a by 0.29% and c by 0.41%.", "The r²SCAN+U gap changes by +75 meV when squeezed and by −74 meV when stretched, so dE/d ln V is −3.74 eV and dE/dP is 20.7 meV per GPa.", "The least direct gap changes by +79 meV when squeezed and by −78 meV when stretched, so its dE/d ln V is −3.93 eV and its dE/dP is 21.8 meV per GPa.", "The integral of the spin density's size, which is 0.66 μB per atom, changes by −0.80% when squeezed and by +0.86% when stretched, so d ln m/d ln V is 0.41. The net moment doesn't change.", "The remaining notes are on the crystal's structure and ground state.", "Learned potentials relaxed some other structures of this formula and put them higher, and DFT didn't calculate them, so one may still be lower."]}, "run_times": {"this_property": ["r²SCAN+U relaxation in a fixed cell, 5 runs (10 atoms, 432 k-points, spin-polarised): from 8 s (1 step) to 19 s (4 steps) on 16 vCPUs (AMD EPYC), summing to 65 s.", "r²SCAN+U single point with band energies, 3 runs (10 atoms, 432 k-points, bands at 46 k-points, spin-polarised): 8 to 11 s each on 16 vCPUs (AMD EPYC), summing to 28 s.", "Together these used 25 vCPU-minutes."]}}